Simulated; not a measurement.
{"formula": "Ce4Rh12Si", "space_group": "Im-3m", "property": "plasma frequency and Fermi velocity", "method": {"name": "r²SCAN", "program": "The DFT code and BoltzTraP2 26.3.1", "known_error": "In our tests on 28 metals, its plasma frequencies missed the measured ones by 13% in the median and were mostly too high, most of all in the magnets Fe and FeSn, at 1.7 and 2.6 times the measured."}, "notes": ["BoltzTraP2 interpolated the bands from 3654 irreducible k-points. The sums over the Fermi surface are at 300 K, without spin–orbit coupling. The plasma frequency is Drude's, unscreened. All electrons are taken to have one mean free path λ, which isn't calculated. Correlations that make electrons heavier are left out.", "Where Ce's 4f states lie at the Fermi level, their correlation can make the real velocity and plasma frequency far lower.", "The remaining notes are on the crystal's structure and ground state.", "r²SCAN leaves the 4f electron of trivalent Ce at the Fermi level, which can make an insulator a metal. A partly filled 4f shell has several states in r²SCAN, and a calculation can end in one that is up to 0.1 eV per atom above the lowest."], "values": {"plasma_frequency_eV": 3.71, "rms_fermi_velocity_1e5_m_per_s": 3.05, "resistivity_times_mean_free_path_1e-16_ohm_m2": 11.7}, "structure": {"cell": {"a": 8.244}, "sites": [["Ce", "8c", 0.25, 0.25, 0.25], ["Rh", "12d", 0.25, 0, 0.5], ["Rh", "12e", 0.2789, 0, 0], ["Si", "2a", 0, 0, 0]], "relaxed_in": "r²SCAN", "starting_structure": "a calculated one from the Materials Project"}, "ground_state": {"method": "r²SCAN", "program": "dft", "energy_above_hull_meV_per_atom": 0, "magnetic_order": "none"}, "notes_on_the_results": {"notes": ["On their own k-mesh, these sums have 0.94 states per eV and atom at the Fermi level."]}, "run_times": {"this_property": ["r²SCAN single point with band energies (17 atoms, 6×6×6 k-mesh, bands at 20 k-points): 19 s on 4 vCPUs (AMD EPYC).", "r²SCAN single point with band energies, 19 runs (17 atoms, 6×6×6 k-mesh): from 9 s (bands at 35 k-points) to 58 s (bands at 609 k-points) on 16 vCPUs (AMD EPYC), summing to 14 min.", "BoltzTraP2, band interpolation and Boltzmann transport, 6 runs (17 atoms, 11 bands): from 4 s (20 irreducible k-points) to 34 s (1,330 irreducible k-points) on 4 vCPUs (AMD EPYC), summing to 62 s.", "BoltzTraP2, band interpolation and Boltzmann transport (17 atoms, 11 bands, 3,654 irreducible k-points): 3.1 min on 32 vCPUs (AMD EPYC).", "Together these used 5.4 vCPU-hours."]}}